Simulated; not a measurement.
{"formula": "Mg6NiCoO8", "space_group": "P4/mmm", "property": "electric field gradients and quadrupole couplings", "method": {"name": "r²SCAN+U (U = 2.4 eV on Ni and 2.3 eV on Co)", "program": "our DFT code", "known_error": "In our tests on 74 crystals, none a known magnet or with a U, 83 quadrupole couplings lay typically 10% from the measured ones, but small ones can be far off, and in four salts with nearly degenerate d orbitals Fe's Mössbauer splittings were mostly 1.6 to 3 times too large."}, "notes": ["The gradients are for atoms at rest. Vzz is the tensor's principal value of largest size. A coupling is the size of eQVzz/h, for the isotope's tabulated quadrupole moment Q (Stone, IAEA, INDC(NDS)-0833, 2021). A site's number counts its element's sites in the structure's order.", "The gradient at Ni is less sure than the known error says. In our repeats of gradients over 0.3 × 10²¹ V/m² that passed our other checks, our DFT code's and VASP's sizes differed by over a quarter at 17 of 48 sites of Ni and 12 of 44 of Ir, against 4% of all others.", "The gradients are those of the magnetic state, whose order, uneven filling of the orbitals or slight distortion can give a site a gradient or an asymmetry that the structure's symmetry forbids. Where it makes a site's atoms differ, the largest is given. An NQR line leaves out the hyperfine field of that order, which would split it.", "The remaining notes are on the crystal's structure and ground state.", "In our tests on oxides, the gap in r²SCAN with a U missed measured ones by 0.5 eV on average, and was about as often too wide as too narrow.", "r²SCAN+U can choose the wrong magnetic order, or give one to a crystal that really has none."], "caution": "The crystal's structure or ground state is in some doubt; see the notes after the results.", "structure": {"cell": {"a": 4.21, "c": 8.411}, "sites": [["Mg", "1a", 0, 0, 0], ["Mg", "1c", 0.5, 0.5, 0], ["Mg", "4i", 0, 0.5, 0.2516], ["Ni", "1b", 0, 0, 0.5], ["Co", "1d", 0.5, 0.5, 0.5], ["O", "2e", 0, 0.5, 0.5], ["O", "2f", 0, 0.5, 0], ["O", "2g", 0, 0, 0.2504], ["O", "2h", 0.5, 0.5, 0.2474]], "relaxed_in": "r²SCAN+U (U = 2.4 eV on Ni and 2.3 eV on Co)", "starting_structure": "a calculated one from the Materials Project"}, "values": {"sites": {"Mg1": {"Vzz_1e21_V_per_m2": 0.29, "asymmetry": 0.04, "isotope": "25Mg", "quadrupole_coupling_size_MHz": 1.4, "highest_NQR_line_MHz": 0.42}, "Mg2": {"Vzz_1e21_V_per_m2": -0.117, "asymmetry": 0.13, "isotope": "25Mg", "quadrupole_coupling_size_MHz": 0.565, "highest_NQR_line_MHz": 0.169}, "Mg3": {"Vzz_1e21_V_per_m2": -0.022, "asymmetry": 0.39, "isotope": "25Mg", "quadrupole_coupling_size_MHz": 0.104, "highest_NQR_line_MHz": 0.03}, "Ni": {"Vzz_1e21_V_per_m2": -1.15, "asymmetry": 0.27, "isotope": "61Ni", "quadrupole_coupling_size_MHz": 4.52, "highest_NQR_line_MHz": 2.29}, "Co": {"Vzz_1e21_V_per_m2": 10.7, "asymmetry": 0.4, "Vzz_axis": "at 53° to its shortest bond (to O)", "isotope": "59Co", "quadrupole_coupling_size_MHz": 109, "highest_NQR_line_MHz": 23.0}, "O1": {"Vzz_1e21_V_per_m2": -4.54, "asymmetry": 0.5, "isotope": "17O", "quadrupole_coupling_size_MHz": 2.81, "highest_NQR_line_MHz": 0.807}, "O2": {"Vzz_1e21_V_per_m2": -0.186, "asymmetry": 0.42, "isotope": "17O", "quadrupole_coupling_size_MHz": 0.115, "highest_NQR_line_MHz": 0.033}, "O3": {"Vzz_1e21_V_per_m2": 2.62, "asymmetry": 0.0, "isotope": "17O", "quadrupole_coupling_size_MHz": 1.62, "highest_NQR_line_MHz": 0.487}, "O4": {"Vzz_1e21_V_per_m2": 1.67, "asymmetry": 0.27, "isotope": "17O", "quadrupole_coupling_size_MHz": 1.03, "highest_NQR_line_MHz": 0.305}}}, "ground_state": {"method": "r²SCAN+U", "program": "our DFT code", "energy_above_hull_meV_per_atom": 5, "magnetic_order": "antiferromagnetic"}, "notes_on_the_results": {"notes": ["By Löwdin's projections, Co's d orbitals hold 7.29 electrons, and dxy + dx²−y² − (dxz + dyz)/2 − dz² is +0.41, with z along the axis of Vzz. These counts move charge from anions to cations, so they compare only between sites with like neighbours, and to about 0.03 electron. A positive imbalance makes Vzz more positive, but uneven p orbitals, which aren't counted, often outweigh it.", "The remaining notes are on the crystal's structure and ground state.", "Another structure of this formula, one from the Materials Project in space group P4/mmm too but with its atoms arranged differently, lies 5 meV per atom below the crystal.", "The electrons with a U may settle in several states, and this is the lowest that a search found in this cell."]}, "run_times": {"this_property": ["Our DFT code, r²SCAN+U single point with electric field gradients (32 atoms, 140 k-points, spin-polarised): 64 s on 16 vCPUs (AMD EPYC).", "Our DFT code, r²SCAN+U single point (32 atoms, 140 k-points, spin-polarised): 76 s on 16 vCPUs (AMD EPYC).", "Together these used 37 vCPU-minutes."]}}